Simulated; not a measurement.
{"formula": "HfO2", "space_group": "Pbca", "property": "point defect", "of": {"defect": "interstitial Li"}, "method": {"name": "r²SCAN supercell at one k-point, searched from several starting structures in PBEsol, corrected for its size, and set against HSE06's band edges, with the energies of the states that are stable or nearly so from a larger supercell of 192 atoms", "program": "VASP 6.6.1, with our DFT code for the band edges and the permittivity, and pydefect 0.10.1 for the correction", "known_error": "This sort of defect wasn't checked systematically, but donors' levels deeper than 0.1 eV were 0.4 eV from measured ones on average, and anion vacancies' 0.6 eV; formation energies were 0.5 eV off for Schottky and Frenkel pairs, nearly all in halides, and a like calculation of neutral oxygen vacancies was 0.8 eV off; those tests had no larger supercell."}, "notes": ["Charges from +1 to −1 were calculated, in a supercell of 96 atoms whose images lie 10.5 Å apart. There, at one mean-value k-point, away from Γ, VASP relaxed 13 defect structures with PBEsol, and then, with r²SCAN, the best at each charge that the defect held. A relaxation stops, often at its first step in the second functional, once it is predicted to gain under 4 meV more in the first or 8 meV in the second, and that gain is counted. One that runs out of steps may have up to 50 meV left. The size correction (after Kumagai and Oba) uses a static permittivity of 19 to 23 by axis.", "Only its likeliest places were calculated, so a lower one may have been missed. Only the nearest neighbours are listed, so longer bonds may be left out. HSE06 often makes so wide a gap too narrow, by a few tenths of an eV or, in the widest, by over 2 eV, so levels may lie further from one edge or both than is given, and one just inside the true gap may be missed. The edges' error also passes into the formation energies of charged states, and of those with a shallow or localised carrier.", "The remaining notes are on the crystal's structure and ground state.", "The measured crystal that matches it was made under high pressure, and may be only metastable at normal pressure.", "A real form can lie above another if it is made at high pressure or temperature. DFT can also misrank two forms, as r²SCAN puts rutile above anatase, and hcp Co above bcc.", "The gap in r²SCAN is typically 20 to 30% too narrow, by our tests."], "caution": "Some of these results are doubtful; see the notes after them.", "structure": {"cell": {"a": 5.063, "b": 10.012, "c": 5.23}, "sites": [["Hf", "8c", 0.2453, 0.1155, 0.0351], ["O", "8c", 0.0023, 0.0229, 0.7385], ["O", "8c", 0.1275, 0.7102, 0.3742]], "relaxed_in": "r²SCAN", "starting_structure": "a measured one from the Crystallography Open Database"}, "values": {"host_band_gap_eV": 5.97, "stable_charges": null, "transition_levels": [{"charges": "+1/0", "above_valence_band_eV": null, "below_conduction_band_eV": null}], "formation_energy_with_fermi_level_at_valence_band_top_eV": {"+1": -2.81, "0": null}, "formation_energy_with_fermi_level_in_mid_gap_eV": 0.18, "growth_for_these_energies": {"favours_the_defect": "most", "chemical_potentials_from_elements_at_0_K_eV": {"Li": -0.52}, "in_equilibrium_with": ["solid Hf₆O (structure by analogy)", "solid Li₂HfO₃ from the Materials Project"]}, "unpaired_electrons": {"+1": 0, "0": 1}}, "ground_state": {"method": "r²SCAN", "program": "our DFT code", "energy_above_hull_meV_per_atom": 15, "magnetic_order": "none"}, "notes_on_the_results": {"notes": ["Aligned by the mean electrostatic potential, HSE06's valence-band top lies 0.72 eV below r²SCAN's, and its conduction-band bottom 0.46 eV above r²SCAN's, whose gap is 4.79 eV with the supercell's settings. These values leave out spin–orbit coupling, which hardly changes the ground state's gap. Unless it is said below, a deep level stays put while those edges move, so its depth changes by that edge's shift.", "With r²SCAN, VASP also relaxed the states that are stable or nearly so in a larger supercell, of 192 atoms whose images lie 14.2 Å apart, and corrected them likewise. That changed their energies by 0.00 eV at +1, +0.02 eV at 0, +0.01 eV at 0 with the electron trapped, 0.00 eV at 0 with the electron trapped in another way and +0.04 eV at −1. The results include those changes, while the structures, the relaxation that follows a capture and any other state's energy are the first cell's. Counting from the valence-band top, the first cell alone gave (+1/0) at 5.42 eV; (0/−1) unsettled at 5.42 eV. Not all of that is settled.", "At a charge of +1, it has 4 O at 1.73 to 1.99 Å. At a charge of −1, it has 5 O at 1.78 to 2.11 Å. At a charge of 0 the defect has the localised electron. 44% of its orbital is on one Hf, with 21% in all on two more Hf nearby. The first Hf's 7 bonds to O, of 2.01 to 2.34 Å, change by between −0.05 and +0.13 Å.", "From its element at 0 K, whatever else that would form, it costs 0.52 eV less.", "The following capture's numbers are only for information, and aren't settled, since the energy of one of its two charges isn't. At a charge of 0 the defect can capture a hole from the valence-band top, which frees 5.42 eV. The atoms then move, by 2.3 amu^½ Å in mass-weighted distance, and give 0.91 eV to phonons, so the emission peaks at 4.51 eV. Of that relaxation, 0.29 eV is the correction for the cell's size, mostly for the ions' polarisation beyond it. The motion and its forces are only those within the cell. By the forces that set off that motion, the phonons' mean energy is 63 meV, and so the Huang–Rhys factor is 14. That makes the band 0.56 eV wide at half its height in the cold, and 0.61 eV at 300 K. The two states' parabolas cross 5.6 eV up, which is the classical barrier to capture without light. Any error in HSE06's gap passes into these energies.", "At a charge of −1 the defect has more electrons than its kind usually holds. The extra electrons may be trapped on the host's atoms beside it, and no run shows whether they would be lower if trapped far away.", "At a charge of 0 the electron is loosely trapped. In our tests such ones came out up to 1.1 eV deeper than in HSE06, so that charge's energy and levels aren't settled. A charge more negative than 0 would be unusual for this defect, and isn't counted. Whether a charge more negative than 0 is stable isn't known, since that turns on an energy that this method can't give.", "These numbers aren't settled, and are only for information. The charges that came out stable are +1, 0 and −1. With the Fermi level at the valence-band top, the formation energy came out at 2.61 eV at a charge of 0 and 8.07 eV at −1. A localised carrier's energy is from an orbital of the distorted cell without it, and moves with its band edge from r²SCAN to HSE06. Counted from the valence-band top, the runs put the level (+1/0) at 5.42 eV and the level (0/−1) at 5.46 eV.", "O₂ is taken as no richer than at 1000 K and 1 bar, and all else is at 0 K. With the Fermi level less than 2.81 eV above the valence-band top its energy is below zero, so it would form until it had pushed the Fermi level back.", "The remaining notes are on the crystal's structure and ground state.", "The crystal lies 15 meV per atom above another structure of this formula, a measured one (COD 1528988) in space group P2_1/c."]}, "run_times": {"this_property": ["Our DFT code, r²SCAN single point (24 atoms, 48 k-points): 27 s on 4 vCPUs (AMD EPYC 7R43).", "Our DFT code, HSE06 single point with band energies (24 atoms, 18 k-points, bands at 8 k-points): 4.3 min on 16 vCPUs (Intel Xeon).", "Our DFT code, r²SCAN single point with band energies (24 atoms, 64 k-points, bands at 4 k-points): 20 s on 4 vCPUs (AMD EPYC).", "Our DFT code, r²SCAN DFPT Γ-point phonons, permittivity and Born charges with their ground state (24 atoms, 48 k-points, further k-points of its own for the field's response): 2.5 min on 4 vCPUs (AMD EPYC 9R05).", "pydefect, finite-size charge corrections, 25 runs: 2 to 5 s each on 4 vCPUs (AMD EPYC), summing to 83 s.", "Its runs, timed or not, include those on the perfect crystal, and any on an element, but not those behind its hull of competing phases."]}}